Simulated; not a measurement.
{"formula": "Ag2Ir2O7", "space_group": "Fd-3m", "property": "magnetic ground state among collinear orders", "method": {"name": "r²SCAN", "program": "dft", "known_error": "On oxides and halides that come out as metals without a U in our tests, it told rightly whether a magnet has a net moment or is an antiferromagnet in 25 of 44, and gave moments to 32 of 38 that have no magnetic order. Its competing phases and elements may have used any of our builds. Put on one zero, their energies agreed within 0.13 meV per atom in nine of ten, but about one magnetic run in fifty ended in another state."}, "notes": ["The moments are spins alone, and a site's is that within a sphere whose radius is about 0.4 of its atom's shortest bond.", "A label such as O1 counts that element's sites, in the structure's order.", "The values with spin–orbit coupling rest on a further run, with no atom moved and the spins started along c. All the others leave it out.", "The polarisation is averaged over about 0.1 eV.", "Without a U, r²SCAN can turn an insulating oxide or halide with moments into a metal.", "r²SCAN can give a metal moments that are too large, or that the real one lacks, and can choose the wrong order."], "caution": "Some of these results are doubtful; see the notes after them.", "structure": {"origin_choice": 2, "cell": {"a": 10.075}, "sites": [["Ag", "16c", 0, 0, 0], ["Ir", "16d", 0.5, 0.5, 0.5], ["O", "8a", 0.125, 0.125, 0.125], ["O", "48f", 0.4271, 0.125, 0.125]], "relaxed_in": "r²SCAN", "starting_structure": "a calculated one from the Alexandria database"}, "values": {"magnetic_order": "ferromagnetic", "kind_of_order_is_decided_in_this_method": false, "net_moment_μB_per_formula_unit": 0.81, "magnetisation_T": 0.074, "site_moments_μB": {"Ag": 0.03, "Ir": 0.13, "O1": 0.05, "O2": 0.05}, "spin_polarisation_at_fermi_level_percent": 19, "with_spin_orbit": {"sizes_of_spin_moments_μB": {"Ir": 0.07}, "net_spin_moment_μB_per_formula_unit": 0.4}, "without_it_on_the_same_k_points": {"sizes_of_spin_moments_μB": {"Ir": 0.37}, "net_spin_moment_μB_per_formula_unit": 2.17}, "list_of_orders": [{"order": "parallel spins (0.3 μB on Ir)", "energy_meV_per_magnetic_atom": -11.5}, {"order": "no moments", "energy_meV_per_magnetic_atom": 0}]}, "ground_state": {"method": "r²SCAN", "program": "dft", "energy_above_hull_meV_per_atom": 0}, "notes_on_the_results": {"notes": ["By their coarse meshes of k-points, the list's energies can be several meV off.", "The magnetic order is undecided, since the lowest states are too close to rank with confidence. One of them has no moments, and the values are for another.", "This is the lowest state found from nine collinear starts. The list's distances and energies, per Ir, are from rougher runs with fewer k-points, on the structure relaxed from parallel spins. With the full k-points, and relaxed only where that promised a gain, the best other state lies 1.1 meV per Ir higher.", "Its states at the Fermi level have no value with spin–orbit coupling, since the ground state and the further runs with it and without it don't all have the same net moment, which may or may not be the coupling's doing."]}}